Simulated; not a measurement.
{"fragment": "SiI2CH3", "formula": "SiCH3I2", "face": "PtSi(011)", "about": "Part of a network of reactions for the thermal atomic layer deposition of PtSi on itself. The slab was cut from the crystal at rev-vdW-DF2's lattice (a = 5.657, b = 3.626, c = 5.967 Å), and is 8.2 Å thick, with its lowest 50% of atoms held and Si outermost. In rev-vdW-DF2 it had the lowest surface energy of 37 endings of 9 low-index faces that aren't polar, each in its smallest cell, at chemical potentials midway between those of the film's equilibria with its two neighbouring solids. In rev-vdW-DF2's tests of this slab with Cl, CO and an adatom, a finer k-mesh than the energies' moved an energy of adsorption by up to 0.02 eV (1.4%), and more held layers by 0.11 eV (9.7%), where the percentages are of those energies' mean size.", "method": "Plane-wave PAW DFT. rev-vdW-DF2 made the structures and vibrations, from starts that learned potentials proposed, and r²SCAN+rVV10, optB88-vdW and RPBE are single points on those structures. optB88-vdW is close kin to rev-vdW-DF2, so their agreement shows little, and RPBE has no dispersion, so it binds large fragments too weakly. A star marks what is adsorbed. Each fragment is alone in its cell on a clean face, where a film that grows is crowded and rough. Energies are electronic, with no zero-point energy unless they say so. The slab is Pt48Si48, with its lowest 48 atoms held, in a cell of 1.58 nm² by 25 Å, with a dipole correction. Its k-mesh is 2×2 shifted for structures and 2×2 shifted for energies, which are extrapolated from a Gaussian smearing of 0.2 eV. Each energy had a search for lower electronic states. rev-vdW-DF2's also tested for a magnet, and the other methods have spin only where it found one. Free molecules and solids were relaxed in rev-vdW-DF2 too, in cells and meshes of their own, and each method has one cutoff for them and the slab. Atoms count as bonded within 1.22 times the sum of their covalent radii plus 0.1 Å, and hollows of different stacking aren't told apart. Wavenumbers are with the slab held still, so by the reduced mass the stretch of a bond to one of its atoms is too low, by up to about half where that atom is much the lighter.", "search": "The learned potential PET-MAD relaxed 112 starts, which were made by docking it at random sites. It then tried 64 changes to the lowest. Another learned potential relaxed 144 more starts. DFT relaxed 5 of the proposed structures.", "known_errors": ["Against 9 binding energies of H, O and small molecules on Ru, Rh and Ir, derived from measurements, the mean absolute error was 0.33 eV (29% of the mean size) in rev-vdW-DF2, 0.49 (43%) in r²SCAN+rVV10, 0.33 (29%) in optB88-vdW and 0.29 (25%) in RPBE. In rev-vdW-DF2, all of them were too strong. RPBE's error is mostly that of NH₃ and two alkanes, which it binds too weakly or not at all. In rev-vdW-DF2, 7 differences between them of over 0.2 eV (0.61 on average) were 25% off, and 100% had the right sign. So rev-vdW-DF2 missed our pass mark (0.2 eV and 25%, with differences under 50% off and 85% right in sign). Trends between faces are barely tested. No measured case had a halogen, a precursor or a large ligand, or was on Mo or a compound.", "A random 75 early fragments were searched again, about three times as hard and from another seed. In rev-vdW-DF2 that found a state over 0.1 eV lower (3% of a mean formation energy) in 6 of them, by at most 0.8 eV. The larger ones among them had had about 50 to 65 starts on PET-MAD, where later ones have 112."], "first_starts_that_became_something_else_on_PET-MAD": {"SiICH3* + I*": 18, "SiCH3* + 2 I*": 6}, "formation_energy_eV": {"reaction": "CH4(g) + SiH4(g) + 2 HI(g) → SiI2CH3* + 3.5 H2(g)", "rev-vdW-DF2": -2.64, "r²SCAN+rVV10": -2.85, "optB88-vdW": -2.74, "RPBE": -1.56, "range": "1.29 eV, 53% of their mean size (0.21 eV without RPBE)", "signs": "agree"}, "in_rev-vdW-DF2": {"bonded": "Si to 1 Si", "bonds_to_the_slab_Å": {"Si5–Si(s)": [2.35]}, "own_bonds_Å": {"C1–H2": 1.1, "C1–H3": 1.1, "C1–H4": 1.1, "C1–Si5": 1.87, "Si5–I6": 2.5, "Si5–I7": 2.49}, "bader_charge_e": -0.0, "bader_charges_e": {"C1": -0.73, "H2": 0.04, "H3": 0.04, "H4": 0.04, "Si5": 1.53, "I6": -0.45, "I7": -0.46}, "work_function_eV": {"clean": 5.07, "with_it": 4.87}, "largest_move_of_a_slab_atom_Å": 0.08, "wavenumbers_cm-1": "11 18 20 52 58 86 141 153 182 222 341 349 688 774 777 1225 1384 1389 2935 3015 3035", "poses_and_their_eV_above_it_on_the_structures_mesh": [["Si to 1 Si", 0.0], ["Si to 1 Si; I to 1 Si", 0.04], ["Si to 1 Si", 0.06]], "structure_Å": "C1 0.00 0.00 2.65; H2 -0.13 0.03 3.74; H3 -0.01 1.03 2.25; H4 -0.83 -0.57 2.20; Si5 1.62 -0.81 2.20; I6 1.64 -3.13 3.15; I7 3.47 0.48 3.24; Si(s) 2.11 -1.04 -0.09"}, "run_times": ["a search for a fragment's poses with the learned potential PET-MAD (103 atoms): 489 s on 16 vCPUs (Intel Xeon).", "relaxations with a learned potential, and not DFT (103 atoms): 26 s on one shared H100.", "rev-vdW-DF2 relaxation of a slab, 6 runs (96 to 103 atoms): 43 to 1,222 s each on 16 vCPUs (AMD EPYC, Intel Xeon).", "rev-vdW-DF2 single point on a slab, with a search for lower electronic states, 4 runs (96 to 103 atoms): 25 to 536 s each on 16 vCPUs (AMD EPYC, Intel Xeon).", "r²SCAN+rVV10 single point on a slab, with a search for lower electronic states, 2 runs (96 to 103 atoms): 137 to 250 s each on 16 vCPUs (AMD EPYC, Intel Xeon).", "optB88-vdW single point on a slab, with a search for lower electronic states, 2 runs (96 to 103 atoms): 42 to 63 s each on 16 vCPUs (AMD EPYC).", "RPBE single point on a slab, with a search for lower electronic states, 2 runs (96 to 103 atoms): 25 to 43 s each on 16 vCPUs (AMD EPYC).", "rev-vdW-DF2 force constants of an adsorbate by finite differences in the DFT code, 2 runs (103 atoms): 713 to 785 s each on 16 vCPUs (Intel Xeon)."]}